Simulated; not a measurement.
{"step": "NH2* → NH* + H*", "face": "hexagonal MoSi₂(10-11)", "about": "Part of a network of reactions for the thermal atomic layer deposition of MoSi2 on itself. The slab was cut from the crystal at rev-vdW-DF2's lattice (a = 4.612, c = 6.600 Å), and is 6.8 Å thick, with its lowest 45% of atoms held and Si outermost. In rev-vdW-DF2 it had the lowest surface energy, by only 0.7%, of 24 endings of 6 low-index faces that aren't polar, each in its smallest cell, at chemical potentials midway between those of the film's equilibria with its two neighbouring solids. In rev-vdW-DF2's tests of this slab with Cl, CO and an adatom, a finer k-mesh than the energies' moved an energy of adsorption by up to 0.02 eV (1.5%), a wider cell (where the site was the same) by 0.02 eV (1.3%), and more held layers by 0.03 eV (2.0%), where the percentages are of those energies' mean size. The solid MoSi2 of a cycle's reactions is the usual form, against which this one's static energy is +0.028 eV an atom in rev-vdW-DF2. The film is taken to be this form of the crystal, though it may grow in another, or be amorphous.", "method": "Plane-wave PAW DFT in our DFT code. rev-vdW-DF2 made the structures and vibrations, from starts that learned potentials proposed, and r²SCAN+rVV10, optB88-vdW and RPBE are single points on those structures. optB88-vdW is close kin to rev-vdW-DF2, so their agreement shows little, and RPBE has no dispersion, so it binds large fragments too weakly. A star marks what is adsorbed. Each fragment is alone in its cell on a clean face, where a film that grows is crowded and rough. Energies are electronic, with no zero-point energy unless they say so. The slab is Mo18Si42, with its lowest 27 atoms held, in a cell of 1.07 nm² by 22.5 Å, with a dipole correction. Its k-mesh is 2×2 shifted for structures and 3×3 for energies, which are extrapolated from a Gaussian smearing of 0.2 eV. Each energy had a search for lower electronic states. rev-vdW-DF2's also tested for a magnet, and the other methods have spin only where it found one. Wavenumbers are with the slab held still, so by the reduced mass the stretch of a bond to one of its atoms is too low, by up to about half where that atom is much the lighter. Reactants and products are each at their lowest found, and apart, from runs that aren't among those timed here. Atoms count as bonded within 1.22 times the sum of their covalent radii plus 0.1 Å, and hollows of different stacking aren't told apart.", "search": "The learned potential PET-MAD began 18 scans and 40 guesses with the bonds half made, and refined the lowest, which it also tried at 24 other places. Another learned potential climbed from 32 copies of the lowest tops. DFT tried 3 of the lowest paths, and a lower one may exist. Moves between sites and conformers are taken to be faster than the step. One calculator jumped between all these structures, which is the likely cause of any warning on its trajectory's energy.", "known_errors": ["Against 15 barriers of small molecules on Ru, Rh, Ir and NiAl, derived from measurements (three are those of functionals that match molecular beams, one of them RPBE), the mean absolute error was 0.41 eV (46% of the mean size) in rev-vdW-DF2, 0.50 (55%) in r²SCAN+rVV10, 0.35 (39%) in optB88-vdW and 0.16 (18%) in RPBE. On average rev-vdW-DF2 put the 7 from the gas 0.56 eV (77%) too low, the 5 splittings on the surface 0.29 eV (31%) too low and the 3 recombinations 0.28 eV (22%) too high. In rev-vdW-DF2, 29 differences between them of over 0.2 eV (0.87 on average) were 58% off, and 86% had the right sign. So rev-vdW-DF2 missed our pass mark (0.2 eV and 25%, with differences under 50% off and 85% right in sign). RPBE met it. Trends between faces are barely tested. No measured case had a halogen, a precursor or a large ligand, or was on Mo or a silicide.", "A random 162 steps were searched again on PET-MAD alone, about three times as hard and from another seed. In rev-vdW-DF2 its top was over 0.1 eV lower (about 14% of a typical barrier) in 24, and that much higher in 11. Only 10 of the lower ones were converged saddles that lead to the products, and those were at most 0.5 eV lower.", "As a test of the program alone, VASP made r²SCAN+rVV10 single points on the same structures for 1099 steps of smaller fragments without spin. Its barriers differed from our DFT code's by a mean 0.004 eV (0.6% of their mean size), and by at most 0.03."], "outcome": "The top is a saddle that was converged on DFT's forces, with a negative curvature along its mode. DFT relaxations from its two sides gave the structures before and after it. Those could stop at 0.05 eV/Å, so either may be a shelf and no true minimum.", "top_above_the_reactants_eV": {"rev-vdW-DF2": 1.36, "r²SCAN+rVV10": 1.52, "optB88-vdW": 1.39, "RPBE": 1.44, "range": "0.16 eV, 11% of their mean size (0.16 eV without RPBE)"}, "reaction_energy_eV": {"rev-vdW-DF2": 0.14, "r²SCAN+rVV10": 0.2, "optB88-vdW": 0.1, "RPBE": 0.23, "range": "0.13 eV, 78% of their mean size (0.10 eV without RPBE)", "signs": "agree"}, "rates": {"about": "By transition-state theory, at kT/h over the highest in free energy of the top and the two sides, with no tunnelling, diffusion or count of equivalent paths. Where two fragments meet, a constant is per site, and is to be multiplied by both coverages. The adsorbate's atoms vibrate harmonically on a rigid slab, with imaginary modes and those under 50 cm⁻¹ raised to that, which understates the entropy of what is loosely bound.", "°C": [200, 300, 400], "forward": {"rev-vdW-DF2_zero_point_change_to_the_top_eV": -0.24, "rev-vdW-DF2_prefactor_over_the_top_at_300_°C_per_s": "1.0e+13", "log10_rate_constant_per_s": {"rev-vdW-DF2": [1.0, 3.2, 4.7], "r²SCAN+rVV10": [-0.7, 1.8, 3.5], "optB88-vdW": [0.7, 2.9, 4.5], "RPBE": [0.1, 2.4, 4.1], "range": [1.7, 1.4, 1.2], "range_without_RPBE": [1.7, 1.4, 1.2]}}, "backward": {"rev-vdW-DF2_zero_point_change_to_the_top_eV": -0.1, "rev-vdW-DF2_prefactor_over_the_top_at_300_°C_per_s": "1.5e+13", "log10_rate_constant_per_s": {"rev-vdW-DF2": [1.2, 3.3, 4.9], "r²SCAN+rVV10": [0.1, 2.5, 4.1], "optB88-vdW": [0.4, 2.7, 4.4], "RPBE": [1.2, 3.4, 4.9], "range": [1.1, 0.9, 0.8], "range_without_RPBE": [1.1, 0.8, 0.8]}}}, "in_rev-vdW-DF2": {"apart": {"NH2*": "N to 1 Mo and 1 Si", "H*": "H to 1 Mo and 1 Si", "NH*": "N to 1 Mo and 2 Si"}, "along_the_path": {"before": {"eV_against_the_top_on_the_structures_mesh": -1.35, "parting_N1–H3_Å": 1.03, "bonded": "N to 1 Mo and 1 Si"}, "top": {"eV_against_the_top_on_the_structures_mesh": 0.0, "parting_N1–H3_Å": 1.61, "bonded": "N to 1 Mo and 1 Si; H to 1 Mo"}, "after": {"eV_against_the_top_on_the_structures_mesh": -0.65, "parting_N1–H3_Å": 2.77, "bonded": "N to 1 Mo and 1 Si; H to 1 Mo and 1 Si"}}, "at_the_top": {"bonds_to_the_slab_Å": {"N1–Si(s)": [1.75], "N1–Mo(s)": [2.17], "H3–Mo(s)": [2.17]}, "own_bonds_Å": {"N1–H2": 1.02}, "bader_charge_e": -1.18, "bader_charges_e": {"N1": -1.52, "H2": 0.38, "H3": -0.04}, "work_function_eV": {"clean": 5.07, "with_it": 4.73}, "d_band_centre_of_the_bonded_atoms_when_clean_eV": -0.19, "largest_move_of_a_slab_atom_Å": 0.41, "wavenumbers_cm-1": "1304i 291 392 487 560 622 866 1031 3424", "structure_Å": "N1 0.00 0.00 0.51; H2 0.29 0.23 1.47; H3 0.84 -1.30 0.06; Mo(s) 0.79 1.14 -1.15; Si(s) -1.66 -0.35 0.08; Mo(s) 2.14 -1.71 -1.63"}}, "run_times": ["a search for a fragment's poses with the learned potential PET-MAD (63 atoms): 101 s on 16 vCPUs (AMD EPYC).", "a search for a step's saddles with the learned potential PET-MAD (63 atoms): 470 s on 16 vCPUs (AMD EPYC).", "rev-vdW-DF2 search for a saddle and its ends in our DFT code, with the learned potential PET-MAD choosing the steps (63 atoms): 365 s on 16 vCPUs (AMD EPYC).", "rev-vdW-DF2 relaxation of a slab in our DFT code (60 atoms): 35 s on 16 vCPUs (Intel Xeon).", "rev-vdW-DF2 single point on a slab in our DFT code, with a search for lower electronic states, 3 runs (60 to 63 atoms): 17 to 202 s each on 16 vCPUs (AMD EPYC).", "r²SCAN+rVV10 single point on a slab in our DFT code, with a search for lower electronic states, 2 runs (60 to 63 atoms): 61 to 104 s each on 16 vCPUs (AMD EPYC, Intel Xeon).", "optB88-vdW single point on a slab in our DFT code, with a search for lower electronic states, 2 runs (60 to 63 atoms): 23 to 101 s each on 16 vCPUs (AMD EPYC, Intel Xeon).", "RPBE single point on a slab in our DFT code, with a search for lower electronic states, 2 runs (60 to 63 atoms): 25 to 34 s each on 16 vCPUs (Intel Xeon).", "searches for saddles and their ends with a learned potential, and not DFT (63 atoms): 16 s on one shared H100.", "rev-vdW-DF2 force constants of an adsorbate by finite differences in our DFT code (63 atoms): 333 s on 16 vCPUs (Intel Xeon)."]}